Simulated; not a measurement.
{"formula": "BaZnSn", "space_group": "P6_3/mmc", "property": "phonon-limited electrical resistivity", "method": {"name": "Harmonic phonons and their coupling to the electrons by linear response in PBEsol, with spin–orbit coupling, and then the Boltzmann equation, whose result our own script scales to the converged plasma energy", "program": "dft", "known_error": "In our tests on 16 heavy metals it gave 0.6 to 1.3 times the measured resistivities, and typically 0.85 times."}, "notes": ["The mesh of phonons stands for a supercell 14 Å wide. The electrons' smearing of 0.4 eV, with which the phonons were calculated, can hide a weak charge-density wave. For the sums over the Fermi surface, the phonons and their coupling were interpolated onto a much denser mesh.", "The resistivity that is given without an axis is the inverse of the conductivity's mean over directions, the mean free path is a mean too, and the plasma energy a root mean square.", "In our tests on 19 superconductors, which were without spin–orbit coupling, λ in PBEsol missed the value inferred from experiment by a factor of 1.4 on average.", "It's in PBEsol since we don't run r²SCAN's linear response with spin–orbit coupling."], "caution": "Some of these results are doubtful; see the notes after them.", "values": {"resistivity_300K_microohm_cm": 72, "resistivity_by_axis_300K_microohm_cm": {"a": 55, "c": 200}, "resistivity_rise_300K_percent_per_K": 0.34, "resistivity_77K_microohm_cm": 15, "resistivity_of_8nm_wire_along_best_of_three_axes_300K_microohm_cm": 110, "current_weighted_mean_free_path_300K_nm": 10, "drude_lifetime_300K_fs": 22, "electronic_thermal_conductivity_by_wiedemann_franz_300K_W_per_m_K": 10, "plasma_energy_eV": 1.8, "plasma_energy_by_axis_eV": {"a": 2.0, "c": 1.0}, "root_mean_square_fermi_speed_1e6_m_per_s": 0.41, "states_of_both_spins_at_fermi_level_per_eV_per_atom": 0.21, "electron_phonon_coupling_lambda": 0.17, "transport_electron_phonon_coupling": 0.2, "phonon_energy_below_which_half_of_the_transport_coupling_lies_meV": 10, "phonon_energy_below_which_half_of_the_resistivity_at_77K_lies_meV": 9.1}, "structure": {"cell": {"a": 4.692, "c": 9.977}, "sites": [["Ba", "2a", 0, 0, 0], ["Zn", "2c", "1/3", "2/3", 0.25], ["Sn", "2d", "1/3", "2/3", 0.75]], "relaxed_in": "r²SCAN", "starting_structure": "a measured one from the Crystallography Open Database"}, "ground_state": {"method": "r²SCAN", "program": "dft", "energy_above_hull_meV_per_atom": 0, "magnetic_order": "none"}, "notes_on_the_results": {"notes": ["The values aren't for the structure given, but for the one to which it relaxes again in PBEsol without spin–orbit coupling, where its volume is 4.1% smaller.", "In μΩ cm, the resistivity is 1207 times the transport coupling, λ_tr, over the square of the plasma energy in eV, times 0.98 for how fully 300 K excites the phonons, and times 0.95 for the rest: the current favours the states that scatter least, and the bands change within kT of the Fermi level. The rise with temperature and the value at 77 K are by Ziman's formula, which at 77 K lay 10 to 80% above the full Boltzmann equation in our tests.", "The wire is a square one along a, the best of three directions at right angles, whose walls scatter every electron diffusely. Wires in other directions may differ: in our two tests on cubic metals, they gave up to 7% more in NiAl, and about twice as much in ReO₃.", "The mean free path isn't scaled to the converged plasma energy, and its convergence with the mesh for the Fermi surface wasn't checked. With an eighth of the points on the mesh for the Fermi surface, the resistivity comes out 2% higher, and the wire's differs by 1%. The full mesh's density of states is within 3% of the converged one. The phonons' own mesh wasn't refined. At q = (0.5, 0, 0) and q = (0.5, 0, 0.5) in the reciprocal axes of the cell that is given, where a distortion would double the primitive cell, the phonons are merely interpolated, so an instability there could be missed."]}, "run_times": {"this_property": ["PBEsol single point, 2 runs (6 atoms): 5 s (75 k-points) and 9 s (605 k-points) on 4 vCPUs (AMD EPYC).", "PBEsol relaxation (6 atoms, 256 k-points, 5 steps): 11 s on 4 vCPUs (AMD EPYC).", "PBEsol+SOC DFPT electron–phonon coupling with its ground state, Boltzmann resistivity and Eliashberg equations (6 atoms, 144 k-points, 18-point q-mesh, 3,888-point fine k- and q-mesh): 24 min on 60 vCPUs (Intel Xeon).", "Together these used 24 vCPU-hours."]}}